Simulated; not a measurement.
{"property": "capture of carriers at a defect's level", "host": "silicon", "formula": "Si", "space_group": "Fd-3m", "defect": "Sn on a site of Si next to an interstitial H", "symbol": "Sn_Si–H_i", "level": "(+1/0)", "method": "Every value is calculated by DFT, and not measured, in our plane-wave PAW DFT code. Each is under its method's name: the screened hybrid HSE06; DD-r²SCAN, which is r²SCAN with a share of 1/ε∞ = 0.089 of unscreened exact exchange; the middle-range hybrid HISS; or plain r²SCAN, whose gap is too narrow. The cell has 216 sites, on r²SCAN's lattice, with a shifted 2×2×2 k-mesh and smooth cutoffs centred on 480 eV (HSE06 and HISS) and 510 eV (DD-r²SCAN and r²SCAN). Each charge's start came from a search of many sites, shapes and spins in r²SCAN and HSE06, on an earlier build. HSE06 relaxed those starts. To find two states that a downhill path joins, one charge's structure is then given the other charge and relaxed. Each method relaxed both states at those spins, and followed each along the line through the minima, with closed shells kept unpolarised. Lower electronic states were searched for at both minima's structures, and not at the other points. The points take a looser SCF tolerance than the default, which moved a test's energy by under 0.2 meV. Where the carrier leaves its orbital on the defect, the difference of the two curves is extended as a straight line. Levels have Kumagai and Oba's correction (Phys. Rev. B 89, 195205), and count from that method's own band edges. Cross-sections follow Alkauskas, Yan and Van de Walle (Phys. Rev. B 90, 075202), on each method's anharmonic curves. All take HSE06's electron–phonon coupling with the bands within 26 meV of the edge, uncorrected for the cell's charge, and a point charge's Sommerfeld factor at HSE06's harmonic mean mass. That analysis is by our own code. There is no spin–orbit coupling, dispersion term, vibrational entropy or narrowing of the gap by vibrations.", "lab_check": {"result": "This kind missed most of the marks that were set before it was compared with measurements. Only its levels passed. The figures are HSE06's, mostly for Si, Ge and GaN, and no gate oxide or silicon nitride was checked.", "levels": "Passed in HSE06 and DD-r²SCAN, and missed in the other two. 55 of 57 were found, and missed by 0.13 eV on average (10% of the gap), and by up to 0.67. DD-r²SCAN's missed by 0.13, HISS's by 0.18 and r²SCAN's by 0.28. Differences within a host missed by 0.14 eV, which is 90% of their mean size, though those over 0.2 eV had the right sign in 93% of pairs. The only three in oxides (Ga₂O₃ and ZnO) were all about 0.4 eV too shallow (34 to 71% of their depth). HSE06's gaps of GaN and AlN are 8% too narrow, and the other hybrids' 5 to 16% too wide. Oxides' gaps may be further off.", "relaxation_energies": "Missed. 20 were too large by 0.17 eV on average (53% of the measured mean), as an offset and not a factor, and the other hybrids' were larger still. In GaN about 0.07 eV of that comes from how the measured ones are defined. Changes within a host were good to 28%, and those over 0.1 eV had the right sign in 96% of pairs. Ten phonon energies were 37% too low, largely as they leave out the ions beyond the cell.", "light": "Missed. All 16 energies were too low, by 0.45 eV on average (17%; DD-r²SCAN's missed by 12% and HISS's by 11%) and by up to 1.3 in ZnO, though changes over 0.2 eV within a host all had the right sign. Ten widths in GaN were within 11% on average, but their order was unreliable.", "cross_sections": "Missed badly. 30 of 44 got a value. The 16 that release under three times their relaxation energy were off by a median factor of 10, and by up to 10⁵. The other 14 were off by a median factor of about 6,000, and by up to 10¹⁰ or more, nearly all too low, as were all 7 at attractive centres.", "barriers": "Missed. The cross-sections' own had a value for only 11, which missed by 0.02 eV on average, or as much as their size. Of the 16 classical barriers on the curves, 8 were under 0.1 eV, and the rest were 0.12 to 2.3 eV. So a high barrier or a small cross-section here doesn't show that the real capture is slow."}, "known_error": "A random sample, of 69 levels of 25 defects, was repeated in HSE06 in a cell about twice as large, at one k-point. In gaps over 2 eV the levels moved by 0.3% of the gap on average, the relaxation energies by 1.5% of their mean and the barriers by 5% of theirs. In narrower gaps those were 1.3%, 7% and 27%, the last mostly in a few cases. Cross-sections typically moved under twofold, but at worst by over 10⁵ (in Ge). By the later, fuller set of those repeats, about one in nine distances between the minima, and one in seven Huang–Rhys factors, moved by 10% or more. Searching 26 crossings in all coordinates changed their barriers by about 20% of their mean, and lowered 5 by over 0.1 eV. In a small cell, VASP's HSE06 repeated 172 sums of the two relaxation energies to 0.3% of their mean in the wider gaps, and to 0.5% in the narrower. In one more it ended in another electronic state, and was 55% higher. A barrier that rests on an extended curve is rough. Searching 61 defects again, with three times the random moves, found a lower state at 7 of their 183 stable charges (4%).", "definitions": "Q is the mass-weighted distance along the straight line from the higher charge's minimum (x = 0) to the lower's (x = 1). A charge's relaxation energy is its energy at the other's structure above its own minimum. Its phonon energy is from the cell's curvature along Q about that minimum, and its Huang–Rhys factor counts the phonons in its relaxation. A barrier on the curves is the least classical energy at which the two states meet, with the carrier at its band's edge. Tunnelling or a crossing off the line can make a real activation energy far lower, and a repulsive centre's field adds to it. Marcus's is (released − λ)²/4λ, for the mean relaxation energy λ, where the two are within twofold. A capture is inverted if it releases more than the final charge's relaxation energy. Light's energies are vertical ones, between the level and that band's edge. They're given where they lie in the gap and both charges keep the carrier on the defect, and don't show that it glows. A width is at half height, for a Gaussian. It takes one vibration along the line for all those in the cell, and so is narrower than they would give wherever soft and stiff ones both take part. A cross-section is for direct capture by many phonons alone, into one final structure, and is the coefficient over √(3kT/m), with the density-of-states mass. It leaves out capture through excited or hydrogen-like states, other vibrations, Auger capture and light, so a real one can be far larger. The carrier is taken to be in its band, though many oxides trap holes by themselves. A host's atom between the sites, with an empty site beside it, has sometimes just swung aside by about 1 Å, with its bonds whole. A small v is a vacancy.", "notes_with_values_in_HSE06_unless_they_name_another_method": ["Some of these results are doubtful; see the notes after them."], "band_gap_eV": {"HSE06": 1.14, "DD-r²SCAN": 1.15, "HISS": 1.42, "r²SCAN": 0.77}, "level_above_valence_band_eV": {"HSE06": 0.1, "DD-r²SCAN": 0.05, "HISS": 0.21, "r²SCAN": -0.08}, "distance_between_the_minima_u½Å": {"HSE06": 2.29, "DD-r²SCAN": 1.74, "HISS": 2.9, "r²SCAN": 1.27}, "longest_move_of_an_atom_Å": {"HSE06": 0.19, "DD-r²SCAN": 0.14, "HISS": 0.25, "r²SCAN": 0.1}, "states": [{"charge": 1, "net_spin_μB": 0, "structure_in_HSE06": "One H lies between the sites, with 1 Si at 1.53 Å. One Sn lies on a 4-fold site of Si, with 4 Si at 2.53 to 3.07 Å. Those two atoms are 4.59 Å apart.", "relaxation_energy_eV": {"HSE06": 0.1, "DD-r²SCAN": 0.08, "HISS": 0.14, "r²SCAN": 0.05}, "phonon_energy_meV": {"HSE06": 13, "DD-r²SCAN": 15, "HISS": 12, "r²SCAN": 16}, "Huang_Rhys_factor": {"HSE06": 8.2, "DD-r²SCAN": 5.4, "HISS": 12.0, "r²SCAN": 3.1}}, {"charge": 0, "net_spin_μB": 1, "structure_in_HSE06": "One H lies between the sites, with 1 Si at 1.57 Å. One Sn lies on a 4-fold site of Si, with 4 Si at 2.55 to 2.82 Å. Those two atoms are 4.39 Å apart.", "relaxation_energy_eV": {"HSE06": 0.14, "DD-r²SCAN": 0.1, "HISS": 0.2, "r²SCAN": 0.06}, "phonon_energy_meV": {"HSE06": 16, "DD-r²SCAN": 17, "HISS": 15, "r²SCAN": 19}, "Huang_Rhys_factor": {"HSE06": 9.1, "DD-r²SCAN": 5.9, "HISS": 13.0, "r²SCAN": 3.5}}], "electron_capture": {"reaction": "Sn_Si–H_i(+1) + e⁻ → Sn_Si–H_i(0)", "centre": "attractive", "energy_released_eV": {"HSE06": 1.04, "DD-r²SCAN": 1.1, "HISS": 1.21, "r²SCAN": 0.85}, "barrier_rests_on_an_extended_curve_in": "DD-r²SCAN and r²SCAN", "barrier_on_the_curves_eV": {"HSE06": "not found, as the level stops moving", "DD-r²SCAN": "2.0 to over 2.5, by where the extension begins", "HISS": "not found, as the level stops moving", "r²SCAN": 1.92}, "Marcus's_barrier_eV": {"HSE06": 1.72, "DD-r²SCAN": "over 2.5", "HISS": 1.6, "r²SCAN": "over 2.5"}, "emitted_light_eV": {"HSE06": 0.9, "DD-r²SCAN": 1.0, "HISS": 1.01}, "its_width_at_0_K_eV": {"HSE06": 0.11, "DD-r²SCAN": 0.1, "HISS": 0.13}, "absorbed_light_that_frees_the_carrier_eV": {"HISS": 1.35}, "doubts_on_the_cross_section": "An attractive centre often captures much faster through its hydrogen-like states.", "direct_multiphonon_cross_section_at_300_K_cm²": {"r²SCAN": "under 1e-24"}, "in_HSE06": {"coupling_eV_per_u½Å": 0.0093, "coupling_taken_at": "Sn_Si–H_i(0)", "Sommerfeld_factor_at_300_K": 7.4}}, "hole_capture": {"reaction": "Sn_Si–H_i(0) + h⁺ → Sn_Si–H_i(+1)", "centre": "neutral", "energy_released_eV": {"HSE06": 0.1, "DD-r²SCAN": 0.05, "HISS": 0.21, "r²SCAN": -0.08}, "barrier_on_the_curves_eV": {"HSE06": 0.0, "DD-r²SCAN": 0.0, "HISS": 0.02, "r²SCAN": 0.08}, "Marcus's_barrier_eV": {"HSE06": 0.0, "DD-r²SCAN": 0.01, "HISS": 0.0, "r²SCAN": 0.08}, "emitted_light_eV": {"HISS": 0.07}, "absorbed_light_that_frees_the_carrier_eV": {"HSE06": 0.24, "DD-r²SCAN": 0.15, "HISS": 0.41}, "direct_multiphonon_cross_section_at_300_K_cm²": {"HSE06": 3.3e-14, "DD-r²SCAN": 1.2e-14, "HISS": 4.8e-14}, "its_range_among_the_hybrids_in_decades": 0.6, "in_HSE06": {"coupling_eV_per_u½Å": 0.02, "coupling_taken_at": "Sn_Si–H_i(+1)", "Sommerfeld_factor_at_300_K": 1.0, "coefficient_at_300_K_cm³_per_s": 5.2e-07, "cross_section_cm²": {"150 K": 6.4e-14, "450 K": 2.3e-14}, "its_activation_energy_near_300_K_eV": -0.03}}, "agreement_between_methods": {"the_level_lies": {"in the gap's lower half": "HSE06, DD-r²SCAN and HISS", "outside the gap": "r²SCAN"}, "the_electron's_capture_is": {"inverted": "HSE06, DD-r²SCAN, HISS and r²SCAN"}, "the_hole's_capture_is": {"not inverted": "HSE06, DD-r²SCAN and r²SCAN", "inverted": "HISS"}, "range_of_λ_among_the_hybrids_as_percent_of_its_mean": 62}, "atoms_in_HSE06": {"orbital_that_takes_the_carrier": "By Löwdin's projections at x = 0.5 and one k-point, which can make like atoms differ, it has 34% on Sn1 (mostly p) and 7% on H1 (mostly s), and 10% on the half of the atoms that is furthest from the defect.", "bonds_and_near_distances_that_change_most_Å_from_+1_to_0": ["Si1–Sn1 3.068 → 2.820", "Si1–H1 1.525 → 1.567", "Si6–Si15 2.377 → 2.352", "Si5–Si14 2.377 → 2.352", "Si7–Si13 2.376 → 2.352", "Si5–Sn1 2.535 → 2.548"], "columns": "atom | place at x = 0, in Å from the defect's middle | move to x = 1, in Å | moments at x = 0 and 1, in μB", "nearest_atoms": ["Sn1 | -1.33 -1.33 -1.33 | 0.11 0.11 0.11 | 0.00 0.27", "H1 | 1.33 1.33 1.33 | -0.01 -0.01 -0.01 | 0.00 0.07", "Si1 | 0.45 0.45 0.45 | -0.03 -0.03 -0.03 | 0.00 0.09", "Si2 | 0.04 2.83 2.83 | 0.01 0.00 0.00 | 0.00 0.02", "Si3 | 2.83 2.83 0.04 | 0.00 0.00 0.01 | 0.00 0.02", "Si4 | 2.83 0.04 2.83 | 0.00 0.01 0.00 | 0.00 0.02", "Si5 | -2.72 0.26 -2.72 | 0.01 -0.06 0.01 | 0.00 0.04", "Si6 | 0.26 -2.72 -2.72 | -0.06 0.01 0.01 | 0.00 0.04", "Si7 | -2.72 -2.72 0.26 | 0.01 0.01 -0.06 | 0.00 0.04", "Si8 | -1.39 1.49 1.49 | 0.03 0.01 0.01 | 0.00 0.04", "Si9 | 1.49 1.49 -1.39 | 0.01 0.01 0.03 | 0.00 0.04", "Si10 | 1.49 -1.39 1.49 | 0.01 0.03 0.01 | 0.00 0.04", "Si11 | 1.42 4.14 1.42 | 0.01 0.01 0.01 | 0.00 0.01", "Si12 | 1.42 1.42 4.14 | 0.01 0.01 0.01 | 0.00 0.01", "Si13 | -4.01 -4.01 -1.27 | -0.01 -0.01 0.00 | 0.00 0.02", "Si14 | -4.01 -1.28 -4.01 | -0.01 0.00 -0.01 | 0.00 0.02", "Si15 | -1.27 -4.01 -4.01 | 0.00 -0.01 -0.01 | 0.00 0.02"]}, "curves_in_HSE06": {"columns": "x | Q in u½Å | the cell's energy in eV above its own minimum, of Sn_Si–H_i(+1) | of Sn_Si–H_i(0). Brackets mark a point that the curve leaves out, as one charge's electrons are changing their state there or before it, and a dash one that wasn't obtained.", "points": ["-4.39 | -10.07 | 2.612 | –", "-3.35 | -7.69 | 1.426 | –", "-2.33 | -5.35 | 0.638 | (1.287)", "-1.18 | -2.70 | 0.149 | 0.619", "0.00 | 0.00 | 0.000 | 0.143", "0.25 | 0.57 | 0.006 | 0.083", "0.50 | 1.15 | 0.025 | 0.038", "0.75 | 1.72 | 0.057 | 0.010", "1.00 | 2.29 | 0.103 | 0.000", "1.96 | 4.49 | 0.454 | 0.174", "2.72 | 6.24 | (1.058) | 0.675", "3.33 | 7.63 | (1.906) | 1.474", "3.87 | 8.88 | (3.140) | 2.679"]}, "host_crystal": {"primitive_cell_Å": ["0.0000 2.7221 -2.7221", "-2.7221 -2.7221 0.0000", "0.0000 2.7221 2.7221"], "supercell_matrix": [[-3, -6, -3], [-3, 0, 3], [-3, 0, -3]], "nearest_image_Å": 16.3, "means_over_directions_in_HSE06": {"optical_permittivity": 11.22, "static_permittivity": 11.2}, "masses_of_one_band_and_valley_in_HSE06": {"electron": {"density_of_states": 0.32, "harmonic_mean": 0.26}, "hole": {"density_of_states": 0.57, "harmonic_mean": 0.22}}}, "notes_on_the_results": {"notes_with_values_in_HSE06_unless_they_name_another_method": ["This Sn_Si–H_i(+1) lies 0.70 eV above the lowest that was found at that charge, and so is metastable. The level between the two charges' lowest states is at 0.80 eV from the valence band's edge.", "Sn_Si–H_i(0) is never the lowest charge (a negative U), by at least 0.11 eV: +1 and -1 are equal at 0.69 eV from the valence band's edge.", "In HSE06 and HISS the level stops moving along the line before it reaches the conduction band. An excited state, which an extended curve may follow, or other motions could still take it there, so this doesn't show that electrons are captured slowly.", "In DD-r²SCAN the range of the electron's barrier includes an extension from a point at which two orbitals seem to mix, which tends to be too high.", "In r²SCAN the level lies outside the gap, so one of the two charges would give up its carrier to a band."]}, "run_times": ["HSE06 relaxation and search for lower electronic states in our DFT code, 4 runs (217 atoms): 38 to 54 s each on one H200.", "HSE06 in our DFT code: both charges' relaxations, the points of both curves, and the searches for lower electronic states (217 atoms): 439 s on one H200.", "HSE06 relaxation of the perfect supercell, and band edges in the primitive cell, in our DFT code (216 atoms): 28 s on one H200.", "HSE06 electron–phonon couplings with the band edges in our DFT code (217 atoms): 488 s on one H200.", "DD-r²SCAN in our DFT code: both charges' relaxations, the points of both curves, and the searches for lower electronic states (217 atoms): 644 s on one H200.", "DD-r²SCAN relaxation of the perfect supercell, and band edges in the primitive cell, in our DFT code (216 atoms): 21 s on one H200.", "HISS in our DFT code: both charges' relaxations, the points of both curves, and the searches for lower electronic states (217 atoms): 452 s on one H200.", "HISS relaxation of the perfect supercell, and band edges in the primitive cell, in our DFT code (216 atoms): 29 s on one H200.", "r²SCAN in our DFT code: both charges' relaxations, the points of both curves, and the searches for lower electronic states (217 atoms): 2,681 s on 32 vCPUs (AMD EPYC).", "r²SCAN relaxation of the perfect supercell, and band edges in the primitive cell, in our DFT code (216 atoms): 48 s on 32 vCPUs (AMD EPYC)."]}